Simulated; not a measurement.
{"formula": "LaNiCuSn2", "space_group": "P4/nmm", "property": "relaxed structure and formation energy", "method": {"name": "r²SCAN", "program": "dft", "known_error": "On alloys and other crystals with few anions or none in our tests, it missed measured formation enthalpies by 0.05 eV per atom and volumes by 1.5% on average. Its competing phases and elements may have used any of our builds. Put on one zero, their energies agreed within 0.13 meV per atom in nine of ten, but about one magnetic run in fifty ended in another state."}, "notes": ["A learned potential took the relaxation's first steps, and DFT finished it. No distortion of lower symmetry was looked for, except any that an order of spins or orbitals brings, so the crystal may be unstable against one.", "The values with spin–orbit coupling rest on a further run, with no atom moved. All the others leave it out.", "The hull is built from a list of measured and predicted phases of these elements, in the same method. Most of those were relaxed by a learned potential and then loosely by DFT, which in a few left the potential's cell as it was.", "In our tests the cohesive energies of 22 transition metals missed by 0.4 eV per atom on average, and a compound carries its elements' errors in proportion.", "The states at the Fermi level are averaged over about 0.1 eV.", "A label such as Sn1 counts that element's sites, in the structure's order.", "The formation energy is relative to double hcp La, ferromagnetic fcc Ni, fcc Cu and grey Sn.", "r²SCAN puts grey tin, the reference for Sn, about 0.1 eV per atom too far below white tin, the metal (against the real difference in Mehl et al., arXiv:2010.07168). So a metal's formation energy can be about 0.1 eV too high for each Sn atom, as our fit to measured intermetallics also finds, with a wide scatter. That changes its energy above the hull only where elemental Sn is a competing phase."], "structure": {"origin_choice": 2, "cell": {"a": 4.48, "c": 10.449}, "sites": [["La", "2c", 0.25, 0.25, 0.2335], ["Ni", "2a", 0.75, 0.25, 0], ["Cu", "2c", 0.25, 0.25, 0.6375], ["Sn", "2b", 0.75, 0.25, 0.5], ["Sn", "2c", 0.25, 0.25, 0.8838]], "relaxed_in": "r²SCAN", "before_relaxation": {"source": "a calculated one from the Open Quantum Materials Database", "space_group": "P4/nmm", "origin_choice": 2, "cell": {"a": 4.505, "c": 10.473}, "sites": [["La", "2c", 0.25, 0.25, 0.2344], ["Ni", "2a", 0.75, 0.25, 0], ["Cu", "2c", 0.25, 0.25, 0.638], ["Sn", "2b", 0.75, 0.25, 0.5], ["Sn", "2c", 0.25, 0.25, 0.8832]]}}, "values": {"formation_energy_eV_per_atom": -0.519, "energy_above_hull_meV_per_atom": 44, "cohesive_energy_eV_per_atom": 4.32, "band_gap_eV": 0.0, "states_at_fermi_level_per_eV_per_atom": 0.48, "unenhanced_sommerfeld_coefficient_mJ_per_K2_per_mol_of_atoms": 1.14, "density_g_per_cm3": 7.89, "volume_Å3_per_atom": 20.98, "magnetic_order": "none", "formation_energy_with_spin_orbit_eV_per_atom": -0.519, "band_gap_with_spin_orbit_eV": 0.0, "states_at_fermi_level_with_spin_orbit_per_eV_per_atom": 0.49, "dimensions_of_bonding": 3, "is_polar": false, "nearest_neighbours_Å": {"Ni–Sn": 2.55, "Cu–Sn": 2.57, "La–Ni": 3.31}, "neighbours": {"La": "4 Ni at 3.31 Å, 9 Sn (4 at 3.40, 4 at 3.57 and 1 at 3.65 Å) and 4 Cu at 3.44 Å", "Ni": "4 Sn at 2.55 Å, 4 Ni at 3.17 Å and 4 La at 3.31 Å", "Cu": "5 Sn (1 at 2.57 and 4 at 2.66 Å) and 4 La at 3.44 Å", "Sn1": "4 Cu at 2.66 Å, 4 Sn at 3.17 Å and 4 La at 3.57 Å [distorted cuboctahedron]", "Sn2": "4 Ni at 2.55 Å, 1 Cu at 2.57 Å and 4 La at 3.40 Å [1 more La at 3.65 Å]"}, "lowest_mixture_of_other_formulas": [{"formula": "LaNiSn2", "space_group": "Cmcm", "share_of_atoms": 0.8, "formation_energy_eV_per_atom": -0.698, "structure_is_from": "the Materials Project"}, {"formula": "Cu", "share_of_atoms": 0.2}], "energy_above_that_mixture_meV_per_atom": 39}, "notes_on_the_results": {"notes": ["The crystal lies 44 meV per atom above another structure of this formula, one from OQMD in space group P4/nmm too but with its atoms arranged differently. That structure has a formation energy of −0.563 eV per atom and 20.8 Å³ per atom, and is listed with 10 atoms in its primitive cell. On its own mesh of k-points, that structure's gap is zero in r²SCAN.", "No lower state came from starting with parallel or opposed spins."]}, "run_times": {"relaxation_and_ground_state": ["The learned potential PET-OMat, first guess at the structure, which DFT may not use (10 atoms): 8 s on 4 vCPUs (Intel Xeon).", "r²SCAN single point, 8 runs: from 10 s (10 atoms, 144 k-points, light settings) to 63 s (10 atoms, 144 k-points, spin-polarised, light settings) on 4 vCPUs (Intel Xeon), summing to 4.3 min.", "r²SCAN single point, 2 runs (20 atoms, 72 k-points, spin-polarised, light settings): 10 to 17 s each on 16 vCPUs (AMD EPYC).", "r²SCAN relaxation, 2 runs (10 atoms, 5 steps): 12 s (196 k-points) and 39 s (432 k-points) on 16 vCPUs (Intel Xeon).", "r²SCAN single point with band energies (10 atoms, 216 k-points, bands at 121 k-points): 11 s on 16 vCPUs (Intel Xeon).", "r²SCAN single point with density of states (10 atoms, 147 k-points, 1,176-point k-mesh for the density of states): 9 s on 16 vCPUs (AMD EPYC).", "r²SCAN+SOC single point with density of states (10 atoms, 147 k-points, 1,176-point k-mesh for the density of states): 33 s on 16 vCPUs (AMD EPYC).", "Together these used 53 vCPU-minutes."]}}